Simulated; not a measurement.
{"formula": "Ba7Ru4O15Br2", "space_group": "R-3m", "property": "magnetic moments under pressure", "method": {"name": "r²SCAN, from cells of slightly less and more volume with the shape and atoms relaxed, at 0 K", "program": "dft", "known_error": "In our tests of r²SCAN on three strongly magnetic metals, the net moment's fall with pressure was within 12% of the measured one in two of them, but three times too small in YFe₂, and in 29 crystals whose d ln m/d ln V was 1 or more, another meta-GGA found no magnetic order in half, and typically differed by a factor of two in the rest."}, "notes": ["The remaining notes are on the crystal's structure and ground state.", "Without a U, r²SCAN can turn an insulating oxide or halide with moments into a metal.", "r²SCAN can give a metal moments that are too large, or that the real one lacks, and can choose the wrong order."], "caution": "The crystal's structure or ground state is in some doubt; see the notes after the results.", "values": {"log_moment_slope_with_log_volume": 0.22, "hydrostatic_bulk_modulus_GPa": 62.8}, "structure": {"cell": {"a": 5.816, "c": 52.951}, "sites": [["Ba", "3a", 0, 0, 0], ["Ba", "6c", 0, 0, 0.0814], ["Ba", "6c", 0, 0, 0.2089], ["Ba", "6c", 0, 0, 0.2876], ["Ru", "6c", 0, 0, 0.3535], ["Ru", "6c", 0, 0, 0.4047], ["O", "9e", 0.5, 0, 0], ["O", "18h", 0.1513, 0.8487, 0.6221], ["O", "18h", 0.1604, 0.8396, 0.4226], ["Br", "6c", 0, 0, 0.1439]], "relaxed_in": "r²SCAN", "starting_structure": "a measured one from the Crystallography Open Database"}, "ground_state": {"method": "r²SCAN", "program": "dft", "energy_above_hull_meV_per_atom": 0, "magnetic_order": "ferrimagnetic", "kind_of_order_is_decided_in_this_method": false}, "notes_on_the_results": {"notes": ["With 2% less and more volume (steps of 0.02 in ln V), and the shape and atoms relaxed, in the same magnetic order, the pressure changes by +1.37 and −1.14 GPa, which is a bulk modulus of 62.8 GPa. Each 1% of volume changes a by 0.28% and c by 0.45%.", "The integral of the spin density's size, which is 0.34 μB per atom, changes by −0.49% when squeezed and by +0.40% when stretched, so d ln m/d ln V is 0.22. The net moment doesn't change.", "The remaining notes are on the crystal's structure and ground state.", "The magnetic order is undecided, since the lowest states are too close to rank with confidence.", "The Ru ions lie on a symmetry axis and, by a rough count from the net moment, may have their d level partly filled, and no run started from a Jahn–Teller distortion that alternates from ion to ion. So r²SCAN could have missed a gap that needs such a distortion, or an order of the orbitals or charges.", "The ground state leaves out spin–orbit coupling, which is strong on Ru, and can change or remove the moments, and with them the order and any gap."]}, "run_times": {"this_property": ["r²SCAN relaxation in a fixed cell, 7 runs (28 atoms, 196 k-points, spin-polarised): from 49 s (3 steps) to 1.7 min (5 steps) on 16 vCPUs, summing to 8.1 min."]}}